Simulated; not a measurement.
{"formula": "Cu3PSe4", "space_group": "Pmn2_1", "property": "surface energy and band edges", "of": {"face": "(1 0 0)", "termination": "half a plane of Cu2Se2, with CuPSe2 at 1.90 Å beneath it as cut"}, "method": {"name": "r²SCAN on a slab, with HSE06 for the band edges that are marked so", "program": "dft", "known_error": "In our tests on ten faces, ionisation energies were on average 0.4 eV off in HSE06 and 0.8 in r²SCAN, and up to 1.1 and 1.7 too low (MgO), and seven faces' affinities 0.3 and 0.4 eV off on average, and up to 0.9 and 1.2; the surface energy is untested."}, "notes": ["The cut leaves half of one plane on each side, and a face that ends in a whole plane can have very different values.", "The cut breaks 14.1 Cu–Se (2.39 to 2.44 Å) bonds per nm², for the two new faces together.", "The slab is bare and stoichiometric. A learned potential (PET-OMat) chose its cut and starting positions, from which r²SCAN relaxed it, with its middle held. A reconstruction may have been missed.", "The remaining notes are on the crystal's structure and ground state.", "r²SCAN puts Cu's and Ag's filled d levels too high, so such a compound's gap is typically 0.6 to 1.1 eV too narrow, and can close."], "caution": "Some of these results are doubtful; see the notes after them.", "structure": {"cell": {"a": 7.675, "b": 6.668, "c": 6.377}, "sites": [["Cu", "2a", 0, 0.1539, 0], ["Cu", "4b", 0.2465, 0.3242, 0.4897], ["P", "2a", 0, 0.8275, 0.4989], ["Se", "2a", 0, 0.1453, 0.623], ["Se", "2a", 0, 0.8214, 0.1423], ["Se", "4b", 0.2427, 0.6639, 0.6168]], "relaxed_in": "r²SCAN", "starting_structure": "a measured one from the Crystallography Open Database", "slab": {"atoms": 48, "thickness_A": 23.0, "surface_cell": {"a": 6.38, "b": 6.67, "gamma": 90.0}}}, "values": {"surface_energy_J_per_m2": 0.37, "ionisation_energy_eV": 5.42, "electron_affinity_eV": 5.08, "ionisation_energy_hse06_eV": 5.99, "electron_affinity_hse06_eV": 4.92, "gap_at_face_eV": 0.34, "tensile_surface_stress_averaged_over_directions_N_per_m": 0.6, "outer_atoms_move_out_from_slab_middle_A": {"Se": -0.43, "Cu": -2.24}}, "ground_state": {"method": "r²SCAN", "program": "dft", "energy_above_hull_meV_per_atom": 0, "magnetic_order": "none"}, "notes_on_the_results": {"notes": ["Relaxing forms new Cu–Se bonds of 2.51 Å in place of severed ones.", "It moves Cu atoms by up to 2.9 Å, so the values are of a face that has rearranged, and may no longer end as it was cut.", "Another cut of this face gives 0.31 J/m², as the mean of its two sides."]}, "run_times": {"this_property": ["The learned potential PET-OMat, first guess at the structure, which DFT may not use (16 atoms): 9 s on 4 vCPUs (AMD EPYC).", "The learned potential PET-OMat, screening and relaxations of candidate slabs, 3 runs (at most 128 atoms): from 55 s (1 face) to 7.1 min (13 faces) on 16 vCPUs (AMD EPYC), summing to 8.9 min.", "r²SCAN relaxation in a fixed cell, 9 runs (cell with vacuum): from 36 s (32 atoms, 12 k-points, 6 steps) to 4.7 min (48 atoms, 36 k-points, 8 steps) on 16 vCPUs, summing to 15 min.", "r²SCAN single point, 13 runs: from 21 s (32 atoms, 12 k-points, cell with vacuum) to 3.5 min (48 atoms, 81 k-points, cell with vacuum) on 16 vCPUs, summing to 18 min.", "r²SCAN single point, 5 runs: from 31 s (16 atoms, 5×5×5 k-mesh) to 76 s (16 atoms, 120 k-points) on 4 vCPUs, summing to 3.8 min.", "r²SCAN single point with band energies, 3 runs (cell with vacuum): from 90 s (48 atoms, 25 k-points, bands at 16 k-points) to 2.0 min (64 atoms, 15 k-points, bands at 14 k-points) on 16 vCPUs (AMD EPYC), summing to 5.3 min.", "r²SCAN single point with band energies, 2 runs (16 atoms, bands at 1 k-point): 20 s (54 k-points) and 22 s (64 k-points) on 4 vCPUs (AMD EPYC).", "HSE06 single point with band energies (16 atoms, 54 k-points, bands at 3 k-points): 78 s on 16 vCPUs (AMD EPYC).", "HSE06 single point (48 atoms, 6 k-points, cell with vacuum): 28 min on 32 vCPUs (AMD EPYC).", "HSE06 single point, 3 runs (32 atoms, cell with vacuum): from 12 min (9 k-points) to 31 min (12 k-points) on 16 vCPUs (AMD EPYC), summing to 59 min.", "Together these used 44 vCPU-hours.", "These runs were for 4 cuts of its faces together."]}}